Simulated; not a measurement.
{"formula": "Na3CeBr6", "space_group": "C2", "property": "electric field gradients and quadrupole couplings", "method": {"name": "r²SCAN+U (U = 1 eV on Ce)", "program": "dft", "known_error": "In our tests on 74 crystals, none a known magnet or with a U, 83 quadrupole couplings lay typically 10% from the measured ones, but small ones can be far off, and in four salts with nearly degenerate d orbitals Fe's Mössbauer splittings were mostly 1.6 to 3 times too large."}, "notes": ["The gradients are for atoms at rest. Vzz is the tensor's principal value of largest size. A coupling is the size of eQVzz/h, for the isotope's tabulated quadrupole moment Q (Stone, IAEA, INDC(NDS)-0833, 2021). A site's number counts its element's sites in the structure's order.", "Spin–orbit coupling is left out, which can move the gradients at and beside Ce. In our tests it moved some heavy elements' by next to nothing, and Bi's in Bi₂Se₃ by over half.", "The gradients are those of the magnetic state, whose order, uneven filling of the orbitals or slight distortion can give a site a gradient or an asymmetry that the structure's symmetry forbids. Where it makes a site's atoms differ, the largest is given. An NQR line leaves out the hyperfine field of that order, which would split it.", "The remaining notes are on the crystal's structure and ground state.", "In our tests on UO₂, CeO₂ and CeF₃, the gap in r²SCAN+U was about 1 to 3 eV too narrow (against the measured gaps in Chen and Kaltsoyannis, J. Phys. Chem. C 126, 11426, 2022; Lukens et al., Chemical Science, 2023; and Itoh et al., Journal of Luminescence, 2009).", "r²SCAN+U can choose the wrong magnetic order, or give one to a crystal that really has none."], "caution": "The crystal's structure or ground state is in some doubt; see the notes after the results.", "structure": {"cell": {"a": 7.451, "b": 12.82, "c": 7.299, "beta": 110.41}, "sites": [["Na", "2a", 0, 0, 0], ["Na", "2a", 0, 0.3315, 0], ["Na", "2b", 0, 0.8365, 0.5], ["Ce", "2a", 0, 0.6621, 0], ["Br", "4c", 0.2347, 0.8276, 0.2427], ["Br", "4c", 0.2438, 0.6703, 0.7616], ["Br", "4c", 0.2488, 0.4973, 0.2344]], "relaxed_in": "r²SCAN+U (U = 1 eV on Ce)", "starting_structure": "a calculated one, made by putting other elements into a structure from the Materials Project or the Crystallography Open Database and relaxing it with the learned potential PET-OMat"}, "values": {"sites": {"Na1": {"Vzz_1e21_V_per_m2": -0.22, "asymmetry": 0.65, "isotope": "23Na", "quadrupole_coupling_size_MHz": 0.543, "highest_NQR_line_MHz": 0.29}, "Na2": {"Vzz_1e21_V_per_m2": 0.46, "asymmetry": 0.06, "isotope": "23Na", "quadrupole_coupling_size_MHz": 1.15, "highest_NQR_line_MHz": 0.577}, "Na3": {"Vzz_1e21_V_per_m2": -0.157, "asymmetry": 0.03, "isotope": "23Na", "quadrupole_coupling_size_MHz": 0.394, "highest_NQR_line_MHz": 0.197}, "Ce": {"Vzz_1e21_V_per_m2": null}, "Br1": {"Vzz_1e21_V_per_m2": -4.61, "asymmetry": 0.21, "Vzz_axis": "towards a neighbouring Na", "isotope": "79Br", "quadrupole_coupling_size_MHz": 34.4, "highest_NQR_line_MHz": 17.3}, "Br2": {"Vzz_1e21_V_per_m2": -3.81, "asymmetry": 0.11, "Vzz_axis": "towards a neighbouring Na", "isotope": "79Br", "quadrupole_coupling_size_MHz": 28.4, "highest_NQR_line_MHz": 14.2}, "Br3": {"Vzz_1e21_V_per_m2": 7.33, "asymmetry": 0.21, "Vzz_axis": "along its bonds to Ce and Na", "isotope": "79Br", "quadrupole_coupling_size_MHz": 54.7, "highest_NQR_line_MHz": 27.6}}}, "ground_state": {"method": "r²SCAN+U", "program": "dft", "energy_above_hull_meV_per_atom": 18, "magnetic_order": "ferromagnetic", "kind_of_order_is_decided_in_this_method": false}, "notes_on_the_results": {"notes": ["In 10²¹ V/m², Vzz comes out as +2.43 (asymmetry 0.18) at Ce. That isn't given as a value, since the f shell may be partly filled, and this calculation can't be relied on for which of its orbitals are filled.", "By Löwdin's projections, Br1's p orbital along the axis of Vzz holds 1.89 electrons, and the two across it 1.84 each on average; Br2's p orbital along the axis of Vzz holds 1.89 electrons, and the two across it 1.84 each on average; Br3's p orbital along the axis of Vzz holds 1.80 electrons, and the two across it 1.89 each on average. These counts move charge from anions to cations, so they compare only between sites with like neighbours, and to about 0.03 electron. In our tests an imbalance of under 0.2 electron followed the gradient poorly.", "The remaining notes are on the crystal's structure and ground state.", "The magnetic order is undecided, since the lowest states are too close to rank with confidence. The spins lie 7.3 Å or more apart and hardly couple, so they would be paramagnetic at all but the lowest temperatures.", "The electrons with a U may settle in several states, and this is the lowest that a search found in this cell."]}, "run_times": {"this_property": ["r²SCAN+U single point with electric field gradients (10 atoms, 120 k-points, spin-polarised): 34 s on 16 vCPUs (AMD EPYC).", "r²SCAN+U single point (10 atoms, 120 k-points, spin-polarised): 41 s on 16 vCPUs (AMD EPYC).", "Together these used 20 vCPU-minutes."]}}